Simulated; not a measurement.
{"formula": "Dy3CuGeS7", "space_group": "P6_3", "property": "surface energy and band edges", "of": {"face": "(1 1 -2 1)", "terminations": ["S, with S at 0.94 Å, 2 Dy (out of Dy2Ge) at 1.08 Å, Cu at 1.64 Å, S at 1.77 Å, S at 2.09 Å, half a plane of S at 2.57 Å and GeS2 at 2.97 Å beneath it as cut", "half a plane of S, with S at 0.58 Å, Dy at 1.12 Å, S at 1.25 Å, Ge (out of Dy2Ge) at 1.41 Å, S at 1.88 Å, S at 2.22 Å and Dy2CuS at 2.68 Å beneath it as cut"]}, "method": {"name": "r²SCAN on a slab", "program": "our DFT code"}, "notes": ["The cut isn't flat, but goes round some atoms.", "The cut breaks 17.7 Dy–S (2.73 to 3.30 Å) bonds per nm², besides 0.8 Cu–Cu (2.92 Å) and 0.8 Dy–Cu (3.10 Å) contacts, for the two new faces together.", "The slab's two sides differ, so its energy and stress are their means, and any pair of numbers is in the order of the terminations.", "The slab is bare and stoichiometric. A learned potential (PET-OMat) chose its cut.", "The remaining notes are on the crystal's structure and ground state.", "Dy is calculated as trivalent, with its 4f electrons held in the core, so their moment and levels are left out. Its PAW file is pslibrary's, regenerated with an added f projector that was set by agreement with VASP.", "r²SCAN puts Cu's and Ag's filled d levels too high, so such a compound's gap is typically 0.6 to 1.1 eV too narrow, and can close."], "caution": "Some of these results are doubtful; see the notes after them.", "values": {"mean_surface_energy_J_per_m2": null, "ionisation_energy_eV": null, "electron_affinity_eV": null}, "structure": {"cell": {"a": 9.822, "c": 5.837}, "sites": [["Dy", "6c", 0.1357, 0.3582, 0], ["Cu", "2a", 0, 0, 0.0665], ["Ge", "2b", "1/3", "2/3", 0.4181], ["S", "2b", "1/3", "2/3", 0.7933], ["S", "6c", 0.1013, 0.2586, 0.5451], ["S", "6c", 0.0982, 0.577, 0.2587]], "relaxed_in": "r²SCAN", "starting_structure": "a calculated one from the Materials Project", "slab": {"atoms": 120, "thickness_A": 18.8, "surface_cell": {"a": 11.43, "b": 11.42, "gamma": 96.2}}}, "ground_state": {"method": "r²SCAN", "program": "our DFT code", "energy_above_hull_meV_per_atom": 0, "magnetic_order_without_4f_moments": "none"}, "notes_on_the_results": {"notes": ["As cut, the slab has an electric field inside, from a polar cut or from charge that passes between its sides, and it wasn't relaxed. Another termination of this face needn't have one. Such a field tilts a slab's levels, and makes its energy depend on its thickness. So its figures are unreliable, and none is given as a value."], "on_the_method": {"known_error": "None applies, since it gives no value."}}, "run_times": {"this_property": ["The learned potential PET-OMat, first guess at the structure, which DFT may not use (24 atoms): 9 s on 4 vCPUs (AMD EPYC).", "The learned potential PET-OMat, screening and relaxations of candidate slabs, 4 runs (at most 128 atoms): from 56 s (1 face) to 7.3 min (14 faces) on 16 vCPUs, summing to 12 min.", "Our DFT code, r²SCAN relaxation in a fixed cell, 9 runs (cell with vacuum): from 27 s (48 atoms, 6 k-points, 5 steps) to 10 min (144 atoms, 6 k-points, 8 steps) on 16 vCPUs (AMD EPYC), summing to 19 min.", "Our DFT code, r²SCAN single point, 29 runs: from 15 s (48 atoms, 6 k-points, cell with vacuum) to 19 min (120 atoms, 30 k-points, cell with vacuum) on 16 vCPUs (AMD EPYC), summing to 97 min.", "Our DFT code, r²SCAN single point, 5 runs (24 atoms): from 23 s (36 k-points) to 41 s (28 k-points) on 4 vCPUs (AMD EPYC), summing to 2.6 min.", "Our DFT code, r²SCAN single point with band energies, 3 runs (cell with vacuum): from 99 s (72 atoms, 12 k-points, bands at 18 k-points) to 7.8 min (144 atoms, 6 k-points, bands at 14 k-points) on 16 vCPUs (AMD EPYC), summing to 11 min.", "Our DFT code, r²SCAN single point with band energies (24 atoms, 36 k-points, bands at 1 k-point): 24 s on 4 vCPUs (AMD EPYC).", "Our DFT code, HSE06 single point with band energies (24 atoms, 36 k-points, bands at 3 k-points): 6.3 min on 16 vCPUs (AMD EPYC).", "Our DFT code, HSE06 single point, 3 runs (48 atoms, cell with vacuum): from 18 min (6 k-points) to 36 min (9 k-points) on 16 vCPUs (AMD EPYC), summing to 76 min.", "Our DFT code, HSE06 single point (96 atoms, 2 k-points, cell with vacuum): 63 min on 32 vCPUs (Intel Xeon).", "Together these used 92 vCPU-hours.", "These runs were for 8 cuts of its faces together."]}}